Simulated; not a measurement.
{"formula": "CaMn2I6", "space_group": "P-31m", "property": "magnetic ground state among collinear orders", "method": {"name": "r²SCAN+U+rVV10 (U = 1.7 eV on Mn)", "program": "dft", "known_error": "On oxides and halides with a U in our tests, it told rightly whether a magnet has a net moment or is an antiferromagnet in 158 of 184, missed measured ordered moments by 0.3 μB on average, and gave an order to 10 of 11 that really have none. Its competing phases and elements may have used any of our builds. Put on one zero, their energies agreed within 0.13 meV per atom in nine of ten, but about one magnetic run in fifty ended in another state."}, "notes": ["The moments are spins alone, and a site's is that within a sphere whose radius is about 0.4 of its atom's shortest bond.", "The values with spin–orbit coupling rest on a further run, with no atom moved and the spins started along c. All the others leave it out.", "In our tests on five chlorides and bromides, the gap in r²SCAN with a U was up to 1.5 eV too narrow.", "With spin–orbit coupling a gap in r²SCAN+U+rVV10 is usually too narrow, so it needn't be nearer the real one than the gap without."], "caution": "Some of these results are doubtful; see the notes after them.", "structure": {"cell": {"a": 7.362, "c": 6.933}, "sites": [["Ca", "1a", 0, 0, 0], ["Mn", "2c", "1/3", "2/3", 0], ["I", "6k", 0.3513, 0, 0.2456]], "relaxed_in": "r²SCAN+U+rVV10 (U = 1.7 eV on Mn)", "starting_structure": "a guess, made by putting other elements into another crystal's structure, and relaxing or resizing it with learned potentials"}, "values": {"magnetic_order": "antiferromagnetic", "kind_of_order_is_decided_in_this_method": true, "net_moment_μB_per_formula_unit": 0.0, "site_moments_μB": {"Mn": [4.64, -4.64], "I": [0.04, -0.04]}, "with_spin_orbit": {"sizes_of_spin_moments_μB": {"Mn": 4.64}}, "without_it_on_the_same_k_points": {"sizes_of_spin_moments_μB": {"Mn": 4.64}}, "list_of_orders": [{"order": "the ground state's order (spins opposed in none of the Mn–Mn pairs at 4.25 Å and all at 6.93 Å)", "energy_meV_per_magnetic_atom": -0.8}, {"order": "spins opposed in 1/3 of the Mn–Mn pairs at 4.25 Å and all at 6.93 Å", "energy_meV_per_magnetic_atom": 0.0}, {"order": "parallel spins", "energy_meV_per_magnetic_atom": 0}, {"order": "spins opposed in 1/3 of the Mn–Mn pairs at 4.25 Å and none at 6.93 Å", "energy_meV_per_magnetic_atom": 0.0}, {"order": "spins opposed in all of the Mn–Mn pairs at 4.25 Å and all at 6.93 Å", "energy_meV_per_magnetic_atom": 2.2}]}, "ground_state": {"method": "r²SCAN+U+rVV10", "program": "dft", "energy_above_hull_meV_per_atom": 11}, "notes_on_the_results": {"notes": ["By their coarse meshes of k-points, the list's energies can be several meV off.", "Spins are parallel out to 4.25 Å, and opposed in all of the Mn–Mn pairs at 6.93 Å and in none at 7.36 Å. The spins form alternating (001) layers, 6.9 Å apart.", "This is the lowest state found from 14 collinear starts. The list's distances and energies, per Mn, are from rougher runs with fewer k-points, on the structure relaxed from parallel spins. With the full k-points, and relaxed only where that promised a gain, this state lies 0.8 meV per Mn below parallel spins. Relaxing this order promised next to no gain, so its structure is the one to which the parallel start relaxed. The list leaves out further states, from +1.3 up.", "The ground state's band edges weren't searched for again with spin–orbit coupling, so its gap with that may be too wide."]}}